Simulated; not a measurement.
{"formula": "K2Cd(N3)4", "space_group": "C2/m", "property": "infrared spectrum", "method": {"name": "r²SCAN, from the harmonic vibrations at Γ and the Born charges", "program": "dft", "known_error": "In our tests of r²SCAN on 200 measured infrared and Raman lines of 41 crystals, half of the frequencies were within 1.6% and nine in ten within 7%, soft ones worst, but no intensity was compared with a measurement."}, "notes": ["By symmetry, the optical modes are 14Ag + 7Bg, seen in Raman spectra alone; and 7Au + 14Bu, seen in infrared spectra alone.", "Only a few kinds of bond are examined in naming a mode's motion, so it may also stretch others.", "The lines are at their harmonic, transverse frequencies. Stability away from Γ wasn't calculated. Intensities are areas, averaged over directions and for a mole of the formula as it's written. A relative one has the largest as 100, and is null where symmetry forbids the line. Brackets give the direction of the field that is absorbed. Only the main shares of the kinetic energy are given.", "The remaining notes are on the crystal's structure and ground state.", "r²SCAN makes azides too stable beside N₂. So an azide can seem stable though the real one would release energy by giving off N₂.", "The gap in r²SCAN is typically 20 to 30% too narrow, by our tests."], "structure": {"cell": {"a": 14.357, "b": 3.804, "c": 8.775, "beta": 93.16}, "sites": [["K", "4i", 0.346, 0, 0.3263], ["Cd", "2a", 0, 0, 0], ["N", "4i", 0.0022, 0, 0.7345], ["N", "4i", 0.0676, 0, 0.3447], ["N", "4i", 0.1347, 0, 0.4255], ["N", "4i", 0.2541, 0, 0.851], ["N", "4i", 0.3256, 0, 0.9178], ["N", "4i", 0.3987, 0, 0.9894]], "relaxed_in": "r²SCAN", "starting_structure": "a calculated one from the Materials Project"}, "values": {"infrared_active_lines": 21, "strongest_line_cm-1": 2179, "its_intensity_km_per_mol": 5481, "total_intensity_km_per_mol": 7623, "highest_polar_longitudinal_frequency_cm-1": 2258, "lines": [{"frequency_cm-1": 52, "symmetry": "Au (∥ b)", "relative_intensity": 0, "raman_active": false, "kinetic_energy": "N 52%, Cd 32%, K 17%"}, {"frequency_cm-1": 64, "symmetry": "Bg", "relative_intensity": null, "raman_active": true, "kinetic_energy": "N 56%, K 44%"}, {"frequency_cm-1": 66, "symmetry": "Ag", "relative_intensity": null, "raman_active": true, "kinetic_energy": "N 82%, K 18%"}, {"frequency_cm-1": 84, "symmetry": "Bu (⊥ b)", "relative_intensity": 2, "raman_active": false, "kinetic_energy": "N 63%, Cd 20%, K 18%"}, {"frequency_cm-1": 85, "symmetry": "Ag", "relative_intensity": null, "raman_active": true, "kinetic_energy": "N 55%, K 45%"}, {"frequency_cm-1": 90, "symmetry": "Bu (⊥ b)", "relative_intensity": 0, "raman_active": false, "kinetic_energy": "K 43%, N 30%, Cd 27%"}, {"frequency_cm-1": 97, "symmetry": "Au (∥ b)", "relative_intensity": 0, "raman_active": false, "kinetic_energy": "N 71%, Cd 23%", "motion": "turns N₃ groups"}, {"frequency_cm-1": 100, "symmetry": "Ag", "relative_intensity": null, "raman_active": true, "kinetic_energy": "N 58%, K 42%"}, {"frequency_cm-1": 104, "symmetry": "Bg", "relative_intensity": null, "raman_active": true, "kinetic_energy": "N 93%", "motion": "shifts N₃ groups"}, {"frequency_cm-1": 111, "symmetry": "Bu (⊥ b)", "relative_intensity": 0, "raman_active": false, "kinetic_energy": "N 71%, K 22%", "motion": "shifts N₃ groups"}, {"frequency_cm-1": 119, "symmetry": "Bg", "relative_intensity": null, "raman_active": true, "kinetic_energy": "N 73%, K 27%", "motion": "turns N₃ groups"}, {"frequency_cm-1": 122, "symmetry": "Au (∥ b)", "relative_intensity": 0, "raman_active": false, "kinetic_energy": "N 81%, K 19%", "motion": "shifts N₃ groups"}, {"frequency_cm-1": 130, "symmetry": "Ag", "relative_intensity": null, "raman_active": true, "kinetic_energy": "K 61%, N 39%"}, {"frequency_cm-1": 133, "symmetry": "Bu (⊥ b)", "relative_intensity": 0, "raman_active": false, "kinetic_energy": "K 52%, Cd 30%, N 19%"}, {"frequency_cm-1": 158, "symmetry": "Au (∥ b)", "relative_intensity": 2, "raman_active": false, "kinetic_energy": "N 60%, K 37%"}, {"frequency_cm-1": 165, "symmetry": "Ag", "relative_intensity": null, "raman_active": true, "kinetic_energy": "N 91%", "motion": "shifts N₃ groups"}, {"frequency_cm-1": 167, "symmetry": "Bu (⊥ b)", "relative_intensity": 0, "raman_active": false, "kinetic_energy": "N 88%", "motion": "shifts N₃ groups"}, {"frequency_cm-1": 170, "symmetry": "Ag", "relative_intensity": null, "raman_active": true, "kinetic_energy": "N 78%, K 22%"}, {"frequency_cm-1": 170, "symmetry": "Bg", "relative_intensity": null, "raman_active": true, "kinetic_energy": "N 83%, K 17%", "motion": "shifts N₃ groups"}, {"frequency_cm-1": 178, "symmetry": "Bu (⊥ b)", "relative_intensity": 7, "raman_active": false, "kinetic_energy": "N 66%, K 17%, Cd 17%"}, {"frequency_cm-1": 192, "symmetry": "Bu (⊥ b)", "relative_intensity": 2, "raman_active": false, "kinetic_energy": "N 79%, Cd 17%"}, {"frequency_cm-1": 200, "symmetry": "Bg", "relative_intensity": null, "raman_active": true, "kinetic_energy": "N 95%", "motion": "turns N₃ groups"}, {"frequency_cm-1": 209, "symmetry": "Ag", "relative_intensity": null, "raman_active": true, "kinetic_energy": "N 99%", "motion": "shifts N₃ groups"}, {"frequency_cm-1": 246, "symmetry": "Au (∥ b)", "relative_intensity": 1, "raman_active": false, "kinetic_energy": "N 88%", "motion": "turns N₃ groups"}, {"frequency_cm-1": 276, "symmetry": "Bu (⊥ b)", "relative_intensity": 1, "raman_active": false, "kinetic_energy": "N 91%", "motion": "turns N₃ groups"}, {"frequency_cm-1": 277, "symmetry": "Ag", "relative_intensity": null, "raman_active": true, "kinetic_energy": "N 99%", "motion": "shifts N₃ groups"}, {"frequency_cm-1": 627, "symmetry": "Bu (⊥ b)", "relative_intensity": 0, "raman_active": false, "kinetic_energy": "N 100%", "motion": "bends N₃ groups"}, {"frequency_cm-1": 632, "symmetry": "Ag", "relative_intensity": null, "raman_active": true, "kinetic_energy": "N 100%", "motion": "bends N₃ groups"}, {"frequency_cm-1": 637, "symmetry": "Bg", "relative_intensity": null, "raman_active": true, "kinetic_energy": "N 100%", "motion": "bends N₃ groups"}, {"frequency_cm-1": 638, "symmetry": "Au (∥ b)", "relative_intensity": 0, "raman_active": false, "kinetic_energy": "N 100%", "motion": "bends N₃ groups"}, {"frequency_cm-1": 664, "symmetry": "Au (∥ b)", "relative_intensity": 0, "raman_active": false, "kinetic_energy": "N 100%", "motion": "bends N₃ groups"}, {"frequency_cm-1": 666, "symmetry": "Bu (⊥ b)", "relative_intensity": 0, "raman_active": false, "kinetic_energy": "N 100%", "motion": "bends N₃ groups"}, {"frequency_cm-1": 666, "symmetry": "Bg", "relative_intensity": null, "raman_active": true, "kinetic_energy": "N 100%", "motion": "bends N₃ groups"}, {"frequency_cm-1": 669, "symmetry": "Ag", "relative_intensity": null, "raman_active": true, "kinetic_energy": "N 100%", "motion": "bends N₃ groups"}, {"frequency_cm-1": 1369, "symmetry": "Ag", "relative_intensity": null, "raman_active": true, "kinetic_energy": "N 100%", "motion": "stretches N–N symmetrically"}, {"frequency_cm-1": 1370, "symmetry": "Bu (⊥ b)", "relative_intensity": 0, "raman_active": false, "kinetic_energy": "N 100%", "motion": "stretches N–N symmetrically"}, {"frequency_cm-1": 1374, "symmetry": "Bu (⊥ b)", "relative_intensity": 2, "raman_active": false, "kinetic_energy": "N 100%", "motion": "stretches N–N symmetrically"}, {"frequency_cm-1": 1378, "symmetry": "Ag", "relative_intensity": null, "raman_active": true, "kinetic_energy": "N 100%", "motion": "stretches N–N symmetrically"}, {"frequency_cm-1": 2107, "symmetry": "Ag", "relative_intensity": null, "raman_active": true, "kinetic_energy": "N 100%", "motion": "stretches N–N antisymmetrically"}, {"frequency_cm-1": 2152, "symmetry": "Bu (⊥ b)", "relative_intensity": 16, "raman_active": false, "kinetic_energy": "N 100%", "motion": "stretches N–N antisymmetrically"}, {"frequency_cm-1": 2179, "symmetry": "Bu (⊥ b)", "relative_intensity": 100, "raman_active": false, "kinetic_energy": "N 100%", "motion": "stretches N–N antisymmetrically"}, {"frequency_cm-1": 2205, "symmetry": "Ag", "relative_intensity": null, "raman_active": true, "kinetic_energy": "N 100%", "motion": "stretches N–N antisymmetrically"}]}, "ground_state": {"method": "r²SCAN", "program": "dft", "energy_above_hull_meV_per_atom": 208, "magnetic_order": "none"}, "notes_on_the_results": {"notes": ["The Born charges, as means over directions and each element's atoms, are 1.32 for K, 2.56 for Cd and −0.43 for N. A line's dipole needn't follow from the mean Born charges, since their principal values run from 1.14 to 1.66 for K, from 2.13 to 3.05 for Cd and from −2.70 to 3.51 for N."]}, "run_times": {"this_property": ["r²SCAN DFPT Γ-point phonons, permittivity and Born charges with their ground state (15 atoms, 40 k-points, further k-points of its own for the field's response): 23 s on 16 vCPUs (AMD EPYC)."]}}